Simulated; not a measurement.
{"formula": "Hf2TiSe6", "space_group": "C2/m", "property": "Bader charges", "method": {"name": "r²SCAN+rVV10, with Bader's analysis of the density", "program": "our DFT code", "known_error": "In our tests on over 100 crystals, our DFT code's and VASP's mean charges of an element differed by 0.01 e in the median, and by about 0.3 e at most, in perchlorates, where our DFT code's match a calculation with all the electrons."}, "notes": ["Sites are numbered by element in the order of the structure's list, and are given only where an element's atoms differ by 0.05 e or more.", "A Bader charge is not an oxidation state: in a salt it's usually smaller, and in an alloy it also counts how the atoms share the space.", "Our own script averages the atoms' charges, and gives any maximum of the density on a bond between two like atoms of a non-metal or metalloid to those atoms.", "The values leave out spin–orbit coupling.", "The remaining notes are on the crystal's structure and ground state.", "With spin–orbit coupling a gap in r²SCAN+rVV10 is usually too narrow, so it needn't be nearer the real one than the gap without."], "caution": "The crystal's structure or ground state is in some doubt; see the notes after the results.", "structure": {"cell": {"a": 16.48, "b": 3.692, "c": 7.654, "beta": 105.94}, "sites": [["Hf", "4i", 0.3354, 0, 0.669], ["Ti", "2a", 0, 0, 0], ["Se", "4i", 0.1621, 0, 0.0808], ["Se", "4i", 0.1664, 0, 0.5824], ["Se", "4i", 0.5021, 0, 0.7652]], "relaxed_in": "r²SCAN+rVV10", "starting_structure": "a calculated one from the Alexandria database"}, "values": {"mean_charges_e": {"Hf": 2.07, "Ti": 1.75, "Se": -0.98}, "charges_of_unlike_sites_e": {"Se1": -0.98, "Se2": -1.04, "Se3": -0.93}, "mean_basin_volumes_Å3": {"Hf": 12.9, "Ti": 9.7, "Se": 31.4}}, "ground_state": {"method": "r²SCAN+rVV10", "program": "our DFT code", "energy_above_hull_meV_per_atom": 21, "magnetic_order": "none"}, "notes_on_the_results": {"notes": ["The remaining notes are on the crystal's structure and ground state.", "In r²SCAN+rVV10, a gap as narrow as this crystal's is often half the real one, or less."]}, "run_times": {"this_property": ["Our DFT code, r²SCAN+rVV10 single point with Bader charges (9 atoms, 200 k-points): 12 s on 16 vCPUs (AMD EPYC)."]}}